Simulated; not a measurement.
{"material": "amorphous SiO₂/largely crystalline HfO₂ with an oxide layer of 50% Gd and 50% La, at 10.9×10¹⁴ cations/cm²", "family": "thinner and thicker dipole layers between amorphous silica and largely crystalline hafnia", "design": {"dopant": "Gd", "codopant": "La", "share": 50, "cations": 12}, "added_cations_1e14_per_cm2": {"Gd": 5.44, "La": 5.44}, "method": "Learned potentials made this structure. NEP89 quenched the two films, and PET-MAD relaxed them, and then, with every mass set to 25 u, melted the middle of the stack at 5000 K, held it at 3200 K for 4.5 ps, cooled it to 1400 K in 9 ps and then to 100 K, and relaxed it. r²SCAN in VASP at 420 eV (PAW, Γ point, dipole correction) then relaxed it for up to 12 steps, towards 0.12 eV/Å. Atoms tagged 0 stayed where the potentials put them, and those tagged 2 moved as one body. A threshold shift is the vacuum step of a blank, which is the same stack with a layer of HfO₂, less this stack's. The learned potential is poor for open 4f shells, so it melted Y in place of Gd, and only the DFT relaxation tells the two apart. There Gd is trivalent, with its 4f electrons held in the core, so their levels are left out of the gap. Our DFT code has no PAW file of Eu, Gd or Yb with 4f in the core, so VASP calculated these cells. The undoped ones are our DFT code's. The blank's layer has as many cations as this one. What HSE06 adds to the blank is taken from a blank with eight. No cell was tested for whether bonds still join the silica to the hafnia.", "check_against_measurements": "At this dose the method failed its check. With La, Al and Y, mean shifts from the blank were 0.37 V off, where predicting no shift gives 0.29, though the three came out in the measured order. From the stack with no layer, which wasn't the check's zero, they were 0.20 V off. The measured values were interpolated or scaled from other doses, and the other elements and quantities are unchecked at this one. Measured with Gd alone, in other stacks: about −0.35 V from a cap of unknown dose, though +0.11 V without the gate's silicon overlayer (Caraveo-Frescas et al., Applied Physics Letters, 2012). Measured with La alone, in other stacks: −55 mV for each 10¹⁴/cm² (Suarez-Segovia et al., IEEE Electron Device Letters), and −0.35 V from a cap of unknown dose (Sato et al., VLSI Symposium 2008).", "limits": "There is no silicon channel, gate metal or fixed charge, and the layer was put at the interface by hand. The potentials have no explicit long-range electrostatics. PET-MAD's energies favour large dipoles more than r²SCAN's do, so it probably exaggerates differences between layers. The slab's free faces can set its gap. The melt's height is fixed by an assumed volume for each oxide, which the added thickness mostly repeats.", "note": "This is one small glass. Its step scatters from glass to glass by 0.6 to 1.2 V, depending on the layer, so only the mean of many is a prediction. A state's shares are of its weight inside VASP's PAW spheres, and another division would give other shares.", "zero_of_the_shifts": "The blank only adds HfO₂ to HfO₂, which should shift nothing, yet its vacuum step lies 0.41 ± 0.05 V from that of the stack with no layer, for an unknown cause. So the zero of these shifts is unsure by about that much, and those from the blank were mostly more negative than the measured ones.", "threshold_shift_of_all_cells_V": {"mean": -0.717, "standard_error": 0.077, "cells": 127, "mean_from_the_stack_with_no_layer": -0.307}, "r2SCAN": {"vacuum_step_hafnia_less_silica_eV": -0.503, "slab_gap_eV": 3.754, "highest_filled_state_shares": {"Si": 0.0, "O": 0.91, "Hf": 0.03, "La": 0.05, "Gd": 0.01}, "lowest_empty_state_shares": {"Si": 0.0, "O": 0.18, "Hf": 0.8, "La": 0.0, "Gd": 0.01}, "threshold_shift_V": -1.08, "largest_force_left_eV_per_angstrom": 0.205, "dopants": {"Gd": {"effective_coordination_number": 5.96, "oxygen_bond_angstrom": 2.301, "share_of_its_oxygens_on_Si": 0.17, "share_of_its_oxygens_on_Hf": 0.69}, "La": {"effective_coordination_number": 5.01, "oxygen_bond_angstrom": 2.412, "share_of_its_oxygens_on_Si": 0.43, "share_of_its_oxygens_on_Hf": 0.33}}, "Si_O_Si_bridges": 43, "oxygens_on_one_Si": 10, "O_O_bonds": 0}, "structure_from_the_learned_potentials": {"cell_angstrom": [10.5, 10.5, 31.0], "elements": "Si Si O O O O O Si O O Si O O O Si O O O Si O O Si Si O O O O Si O O O O Si O Si O Si O Si O O O O O Si O Si Si Si O O Si Si O O O O O O Si O O O O O Si O Si Si O Si O O O O Hf O Hf Hf Hf O O O O O O Hf Hf Hf O O O Hf Hf Hf O O O O O Hf O O O O Hf Hf O O Hf O Hf O O O Hf Hf O O O Hf Hf O O Hf O Hf Hf O Hf O Hf O O O O O O O O O O O O O La O O La O O O O Gd Gd O O O O Gd Gd La La La Gd La O O O O O O Gd O", "tags": "000111010100000011001001000110110001111011011111100000000101101100010110222122122112112112122112112122221111222212121212121111222122111111112222111111111111111111111111111111", "positions_angstrom": [[7.484, 8.54, 6.372], [7.099, 0.85, 6.36], [1.597, 6.34, 6.029], [5.237, 8.826, 14.221], [5.291, 3.943, 12.011], [9.922, 3.21, 11.48], [4.735, 9.194, 9.038], [2.65, 7.313, 11.419], [6.748, 2.186, 5.494], [8.409, 10.335, 11.694], [2.865, 2.581, 6.497], [6.34, 3.605, 7.604], [8.898, 7.745, 6.418], [1.711, 3.65, 6.06], [1.023, 4.974, 6.671], [5.766, 0.5, 7.26], [3.954, 6.289, 11.545], [7.851, 4.554, 12.26], [5.43, 6.338, 6.135], [4.28, 2.982, 5.857], [7.161, 2.258, 11.22], [6.027, 9.98, 8.51], [9.657, 0.68, 8.19], [1.609, 2.861, 10.219], [5.428, 6.012, 7.75], [2.886, 7.628, 7.986], [1.308, 4.886, 8.273], [3.827, 4.646, 11.581], [1.436, 6.507, 10.642], [9.919, 5.189, 6.479], [6.568, 0.182, 9.867], [0.778, 1.664, 19.751], [6.574, 5.019, 8.387], [10.076, 2.051, 8.985], [5.82, 3.424, 6.063], [0.253, 0.659, 11.105], [6.999, 0.637, 11.348], [4.281, 0.844, 14.478], [1.692, 6.646, 16.712], [6.456, 7.503, 5.706], [6.053, 0.337, 12.611], [9.473, 5.757, 10.621], [7.07, 8.876, 7.92], [2.392, 7.653, 12.949], [6.758, 3.825, 11.314], [6.605, 4.652, 9.942], [9.453, 4.74, 11.913], [5.56, 10.39, 14.151], [9.708, 9.924, 10.788], [3.097, 2.569, 8.096], [2.08, 8.963, 5.9], [1.762, 10.338, 6.731], [2.645, 7.499, 6.382], [8.332, 1.097, 7.38], [2.472, 10.2, 8.174], [7.482, 9.965, 5.56], [10.321, 6.966, 8.43], [2.766, 8.63, 10.451], [4.007, 6.961, 5.692], [10.469, 6.913, 10.079], [6.794, 0.342, 15.187], [2.395, 1.121, 5.976], [9.363, 9.992, 9.22], [3.518, 4.367, 9.995], [0.201, 0.15, 7.06], [9.241, 6.435, 7.309], [7.943, 5.784, 8.0], [0.188, 2.189, 10.487], [3.154, 8.936, 8.908], [10.147, 8.35, 10.961], [2.35, 3.727, 9.068], [5.884, 4.93, 5.408], [5.401, 4.294, 23.576], [5.403, 7.795, 23.569], [7.928, 0.801, 23.77], [5.065, 7.715, 21.478], [7.925, 7.799, 23.767], [4.144, 0.794, 25.153], [7.678, 9.551, 20.215], [9.394, 4.297, 25.165], [2.674, 7.791, 23.76], [6.5, 6.007, 21.912], [1.358, 4.488, 20.463], [0.154, 0.807, 23.572], [3.699, 4.007, 19.378], [3.963, 6.031, 21.301], [4.146, 4.292, 25.159], [10.306, 0.865, 21.479], [6.464, 0.77, 17.213], [5.434, 2.546, 25.533], [3.802, 8.071, 19.363], [0.15, 4.294, 23.582], [9.394, 7.798, 25.154], [5.178, 4.317, 21.354], [10.208, 4.128, 21.467], [2.995, 2.54, 25.588], [3.994, 9.442, 21.617], [3.432, 0.855, 20.056], [0.186, 9.549, 25.516], [3.956, 2.671, 21.735], [1.562, 9.545, 24.049], [0.152, 7.793, 23.571], [2.678, 0.797, 23.763], [2.995, 9.542, 25.574], [0.709, 7.005, 17.921], [5.033, 0.819, 21.423], [2.475, 2.687, 20.355], [6.301, 4.302, 19.689], [8.244, 6.052, 25.587], [9.398, 0.798, 25.157], [5.405, 0.804, 23.574], [1.558, 2.544, 24.062], [9.046, 0.534, 19.765], [5.434, 9.545, 25.521], [1.228, 2.484, 22.025], [6.81, 6.047, 24.058], [10.364, 0.813, 18.078], [7.926, 4.298, 23.779], [4.748, 10.012, 17.193], [2.996, 6.047, 25.585], [10.232, 7.954, 21.47], [6.813, 9.549, 24.057], [5.63, 2.514, 16.824], [5.783, 4.896, 15.007], [2.48, 9.5, 20.106], [6.43, 2.513, 21.823], [4.143, 7.792, 25.148], [1.558, 6.042, 24.061], [8.247, 9.548, 25.585], [5.385, 8.346, 18.063], [0.184, 6.049, 25.533], [6.81, 2.548, 24.064], [6.49, 9.603, 21.886], [1.451, 7.67, 20.583], [9.12, 9.618, 21.792], [0.649, 10.075, 14.381], [9.085, 4.162, 19.824], [1.232, 9.813, 21.772], [9.584, 6.064, 21.663], [1.539, 10.028, 18.384], [8.246, 2.547, 25.592], [5.434, 6.046, 25.525], [0.186, 2.544, 25.536], [2.674, 4.293, 23.776], [5.274, 6.852, 16.852], [2.381, 10.36, 16.04], [10.255, 5.345, 13.133], [7.242, 9.3, 18.016], [1.14, 3.75, 14.631], [2.996, 4.099, 12.847], [6.27, 0.671, 19.704], [6.333, 7.828, 19.906], [8.029, 6.0, 17.695], [7.865, 5.939, 19.911], [4.727, 3.074, 14.4], [2.292, 7.925, 15.846], [0.946, 5.804, 15.534], [9.411, 3.175, 14.888], [9.831, 9.86, 16.827], [2.468, 6.071, 19.534], [4.699, 4.427, 17.388], [9.328, 0.887, 15.038], [8.149, 5.139, 15.563], [4.32, 6.87, 14.69], [7.723, 2.499, 19.964], [0.295, 7.776, 14.037], [2.916, 5.814, 17.364], [8.975, 7.27, 15.316], [9.106, 2.43, 21.757], [9.012, 7.984, 19.792], [8.337, 1.555, 17.48], [0.779, 1.655, 16.49], [9.157, 7.894, 17.448], [3.265, 3.666, 15.708]]}, "structure_after_r2SCAN": {"cell_angstrom": [10.5, 10.5, 31.0], "elements": "Si Si O O O O O Si O O Si O O O Si O O O Si O O Si Si O O O O Si O O O O Si O Si O Si O Si O O O O O Si O Si Si Si O O Si Si O O O O O O Si O O O O O Si O Si Si O Si O O O O Hf O Hf Hf Hf O O O O O O Hf Hf Hf O O O Hf Hf Hf O O O O O Hf O O O O Hf Hf O O Hf O Hf O O O Hf Hf O O O Hf Hf O O Hf O Hf Hf O Hf O Hf O O O O O O O O O O O O O La O O La O O O O Gd Gd O O O O Gd Gd La La La Gd La O O O O O O Gd O", "tags": "000111010100000011001001000110110001111011011111100000000101101100010110222122122112112112122112112122221111222212121212121111222122111111112222111111111111111111111111111111", "positions_angstrom": [[7.484, 8.54, 6.372], [7.099, 0.85, 6.36], [1.597, 6.34, 6.029], [4.845, 9.093, 14.16], [5.159, 4.05, 12.009], [9.83, 3.274, 11.427], [4.735, 9.194, 9.038], [2.506, 7.383, 11.39], [6.748, 2.186, 5.494], [8.277, 10.416, 11.686], [2.865, 2.581, 6.497], [6.34, 3.605, 7.604], [8.898, 7.745, 6.418], [1.711, 3.65, 6.06], [1.023, 4.974, 6.671], [5.766, 0.5, 7.26], [3.838, 6.408, 11.533], [7.73, 4.655, 12.217], [5.43, 6.338, 6.135], [4.28, 2.982, 5.857], [7.039, 2.319, 11.276], [6.027, 9.98, 8.51], [9.657, 0.68, 8.19], [1.584, 2.875, 10.23], [5.428, 6.012, 7.75], [2.886, 7.628, 7.986], [1.308, 4.886, 8.273], [3.711, 4.758, 11.566], [1.337, 6.548, 10.599], [9.919, 5.189, 6.479], [6.574, 0.27, 9.792], [0.151, 2.167, 19.4], [6.574, 5.019, 8.387], [10.076, 2.051, 8.985], [5.82, 3.424, 6.063], [0.168, 0.706, 11.117], [6.853, 0.697, 11.309], [3.745, 1.081, 14.094], [1.084, 6.969, 16.486], [6.456, 7.503, 5.706], [5.762, 0.353, 12.411], [9.333, 5.777, 10.499], [7.07, 8.876, 7.92], [2.131, 7.757, 12.88], [6.623, 3.884, 11.333], [6.528, 4.654, 9.927], [9.319, 4.805, 11.825], [5.071, 10.655, 13.931], [9.61, 9.982, 10.818], [3.097, 2.569, 8.096], [2.08, 8.963, 5.9], [1.762, 10.338, 6.731], [2.645, 7.499, 6.382], [8.332, 1.097, 7.38], [2.472, 10.2, 8.174], [7.482, 9.965, 5.56], [10.321, 6.966, 8.43], [2.691, 8.685, 10.427], [4.007, 6.961, 5.692], [10.365, 6.941, 10.074], [6.216, 0.852, 14.935], [2.395, 1.121, 5.976], [9.338, 10.009, 9.229], [3.473, 4.436, 9.976], [0.201, 0.15, 7.06], [9.241, 6.435, 7.309], [7.943, 5.784, 8.0], [0.148, 2.229, 10.496], [3.154, 8.936, 8.908], [10.011, 8.378, 10.978], [2.333, 3.73, 9.075], [5.884, 4.93, 5.408], [4.659, 4.883, 23.206], [4.662, 8.384, 23.2], [7.187, 1.39, 23.4], [4.375, 8.291, 21.137], [7.184, 8.388, 23.397], [3.403, 1.383, 24.784], [7.03, 10.098, 19.896], [8.653, 4.886, 24.795], [1.933, 8.38, 23.39], [5.793, 6.577, 21.561], [0.666, 4.972, 20.077], [-0.588, 1.396, 23.202], [3.115, 4.554, 19.27], [3.283, 6.612, 21.038], [3.404, 4.882, 24.789], [9.608, 1.418, 21.117], [5.93, 1.196, 16.977], [4.693, 3.136, 25.163], [3.176, 8.656, 19.095], [-0.592, 4.884, 23.212], [8.653, 8.387, 24.784], [4.454, 4.854, 21.011], [9.531, 4.67, 21.104], [2.253, 3.129, 25.218], [3.308, 10.024, 21.312], [2.795, 1.414, 19.721], [-0.556, 10.138, 25.146], [3.245, 3.192, 21.483], [0.821, 10.134, 23.679], [-0.589, 8.382, 23.202], [1.937, 1.387, 23.393], [2.254, 10.132, 25.204], [0.098, 7.435, 17.664], [4.365, 1.374, 21.079], [1.808, 3.208, 20.082], [5.631, 4.874, 19.336], [7.503, 6.642, 25.217], [8.656, 1.388, 24.787], [4.664, 1.394, 23.204], [0.817, 3.134, 23.692], [8.425, 1.03, 19.404], [4.692, 10.135, 25.151], [0.5, 3.048, 21.67], [6.069, 6.636, 23.689], [9.773, 1.307, 17.732], [7.184, 4.887, 23.409], [4.158, 10.499, 16.875], [2.254, 6.636, 25.215], [9.559, 8.533, 21.123], [6.072, 10.138, 23.687], [5.132, 2.962, 16.66], [5.42, 5.272, 14.842], [1.824, 10.065, 19.816], [5.714, 3.088, 21.43], [3.402, 8.381, 24.779], [0.816, 6.631, 23.691], [7.506, 10.137, 25.215], [4.754, 8.856, 17.79], [-0.557, 6.638, 25.163], [6.069, 3.138, 23.694], [5.796, 10.197, 21.539], [0.801, 8.264, 20.298], [8.424, 10.179, 21.467], [0.132, 10.292, 14.056], [8.453, 4.704, 19.45], [0.529, 10.399, 21.431], [8.955, 6.624, 21.288], [0.904, 10.495, 18.073], [7.505, 3.136, 25.223], [4.692, 6.635, 25.156], [-0.555, 3.133, 25.166], [1.933, 4.883, 23.406], [4.669, 7.263, 16.74], [1.788, 10.645, 15.721], [10.158, 5.524, 12.944], [6.627, 9.778, 17.689], [0.789, 3.976, 14.55], [2.795, 4.277, 12.78], [5.633, 1.166, 19.325], [5.691, 8.406, 19.606], [7.415, 6.45, 17.366], [7.224, 6.497, 19.599], [4.423, 3.291, 14.434], [1.676, 8.218, 15.584], [0.296, 6.031, 15.424], [8.979, 3.446, 14.55], [9.241, 10.342, 16.491], [1.809, 6.618, 19.288], [4.252, 4.937, 17.308], [8.8, 1.195, 14.646], [7.761, 5.432, 15.337], [3.921, 7.109, 14.526], [7.062, 3.046, 19.557], [-0.127, 7.978, 13.771], [2.325, 6.192, 17.158], [8.481, 7.6, 14.961], [8.408, 2.983, 21.364], [8.368, 8.548, 19.457], [7.789, 2.032, 17.144], [0.288, 2.032, 16.128], [8.554, 8.357, 17.091], [2.867, 4.069, 15.592]]}, "run_times": ["melt and quench of 2 cells with the learned potential PET-MAD, 64 runs (174 atoms): 2,532 to 4,941 s each on 4 vCPUs (AMD EPYC, Intel Xeon).", "r²SCAN relaxation in VASP, 127 runs (174 atoms): 2,236 to 8,205 s each on 16 vCPUs (AMD EPYC, Intel Xeon).", "HSE06 single point in VASP, 4 runs (174 atoms): 1,864 to 2,504 s each on 16 vCPUs (AMD EPYC, Intel Xeon)."]}